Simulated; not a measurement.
{"film": "amorphous In–Y oxide (In:Y = 5:1)", "atoms_in_a_cell": {"In": 50, "Y": 10, "O": 90}, "method": "Plane-wave PAW calculations in our DFT code, on periodic amorphous cells of 52 to 72 metal atoms, which a learned potential quenched and r²SCAN relaxed. The other methods are single points there, and the nuclei are at rest. DD-PBE0 has 1/ε∞ of exact exchange, and HISS is a double range-separated hybrid. DD-RSH-CAM has Thomas and Fermi's range here, counting any filled outer d shells, which isn't fitted to ε(q) as the published method's is. In the gaps that share is 0.248 and that range 1.25 Å⁻¹, while for ε∞ DD-PBE0's share is 1.11 over r²SCAN's ε∞ of the cell. The structures are from the one k-point (¼, ¼, ¼), and the levels and masses from a 2×2×2 mesh that includes Γ. Permittivities are by perturbation theory, with the field on a shifted 2×2×2 mesh in r²SCAN, and at that one k-point in DD-PBE0, which lowered a hybrid's ε∞ by 1% in a cell of InGaZnO₄. The middle of the smooth cutoff is at 540 eV, or 510 in the hybrids and 570 in TASK, and the ageing's trials were at 330.", "film's_making": "The film is modelled by 6 cubic and periodic cells of 150 atoms, with no surface and no hydrogen of their own. They're fully oxidised (In at +3, Y at +3), so no cation dopes them, and they have no carriers. A learned potential cooled each from a melt, at 30 K/ps from 1,900 to 700 K, at no pressure. Its cations began mixed at random, and cells so small can't show whether they would separate. 2 more of this film's cells were dropped for beginning to crystallise. r²SCAN relaxed the cells to zero pressure, though a cube keeps a shear stress, mostly of 1 to 2 GPa, and aged them: it put a vacancy (neutral, and +2) or a proton at each O, or a hydride beside each metal atom, relaxed, undid that and relaxed again, and kept forms that were over 0.04 eV lower with no O–O or metal–metal bond. A wider search can still find lower ones. A sputtered or ALD film isn't made so, and its structure may differ.", "definitions": "The gap is from the highest filled level to the lowest empty one. The former is a localised tail state, so it isn't a Tauc gap. An edge's zero is the electrostatic potential within 0.5 Å of the O nuclei, less the free atom's, as a mean. It depends on the PAW datasets, so only changes between films in one method mean anything. Those aren't band offsets, since the zero moves with O's neighbours, as a core level does. The mass is the mean of three at the conduction band's minimum, with no carriers. The ions' part is harmonic and at fixed strain, and one soft mode can raise it greatly, so a film's is its cells' median. A metal atom is bonded to each O within 2.65 Å for In and 2.95 Å for Y. The number of atoms that a state is spread over is the inverse of the sum of their shares' squares. Bragg strength is the mean of the three largest |⟨exp(ik·r)⟩|², and crystal-like atoms are counted by Steinhardt's q₆, each for the more ordered of the cations and the anions. A cell that passed 0.35 or 25% was dropped.", "known_errors": "The following tests are of the same methods in amorphous In–Ga–Zn oxides, and not in this film. In one cell of InGaZnO₄, Γ alone gave gaps within 0.05 eV (1.1%) of this mesh's in r²SCAN, TASK, HSE06, PBE0, DD-RSH-CAM and G₀W₀, and finer meshes raised r²SCAN's ε∞ by 0.4%. G₀W₀'s gap there, at Γ, was 21% wider from HSE06 than from r²SCAN. Before any ageing, eight cells of InGaZnO₄ that were three times as large had mean gaps at Γ 11 ± 4% narrower in r²SCAN and 7 ± 2% in HSE06 than eight of 168 atoms (with standard errors). So the gap isn't converged in size, probably since a larger cell holds a deeper tail state. In r²SCAN those cells were 1.3 ± 0.8% denser, and their mean bonds 0.1 to 0.2% longer. For ten cells drawn at random across the films, r²SCAN in VASP (at 600 eV, with its own PAW datasets) gave gaps at Γ 1.2 to 2.7% narrower than our DFT code's, and pressures of 0.8 to 1.1 GPa, which our DFT code's stiffnesses turn into 0.8 to 1.2% more volume. With harder datasets, at 750 eV and Γ alone, one of them had −0.6 GPa.", "lab_check": "Measured amorphous oxides with Sn, Si or Mg were compared with the nearest of our films, or with a mean of two. Films with W, Al, Hf or any other added cation weren't checked, nor were any masses, edges or permittivities. Four densities, of In–Si and In–Sn oxides, were 7.2% off in r²SCAN (root mean square), and their changes by 60% of the measured ones, which misses our bars of 5 and 50%. In–Si's three were 5 to 9% too high and In–Sn's 4% too low, but they were measured in different ways. With no bar set, ours were 16 and 21% denser than an ALD Sn–Zn oxide and SnO₂ from solution. The peaks of nine In–O, Sn–O and Zn–O bond lengths were 0.8% off (root mean square), within our bar of 2%. Against six measured gaps of oxides with Sn or Mg, HSE06's were 17 to 45% too narrow (31% on average), which misses our bar of 15%, r²SCAN's 63% and TASK's 36%, while DD-RSH-CAM's were on average 18% too wide. HISS's and DD-PBE0's were 12 and 15% off, either way (root mean squares). No method gave the changes from film to film better than guessing none, though the papers' ways of reading a gap differ by about as much as their films do. A measured gap is an extrapolated onset, which leaves out the tail states that set these.", "cell": 3, "structure_in_r²SCAN": {"cube's_side_Å": 12.6738, "positions_Å": ["In 1.828 9.908 12.269", "In 5.326 7.580 2.279", "In 12.530 1.015 7.475", "In 5.440 3.236 11.987", "In 7.399 3.359 2.254", "In 7.373 0.294 3.593", "In 7.301 6.736 11.725", "In 5.958 8.122 9.096", "In 4.064 0.301 11.428", "In 5.228 9.819 11.796", "In 3.936 4.765 1.919", "In 12.400 5.015 6.010", "In 6.146 11.367 8.721", "In 8.849 3.431 11.024", "In 1.204 0.385 1.331", "In 2.374 6.335 4.274", "In 9.900 0.100 9.396", "In 8.419 6.741 2.704", "In 5.145 12.404 5.937", "In 11.933 10.028 9.447", "In 10.297 3.361 8.019", "In 8.953 6.485 6.309", "In 9.955 4.288 4.119", "In 6.347 1.576 9.280", "In 4.306 1.417 2.486", "In 0.832 3.657 3.120", "In 11.892 2.733 10.922", "In 6.677 3.233 5.880", "In 10.951 8.411 0.153", "In 6.838 5.094 8.683", "In 9.799 11.025 3.030", "In 11.428 10.581 5.881", "In 1.826 12.644 4.926", "In 0.860 3.893 8.776", "In 0.876 0.012 10.534", "In 8.598 12.666 6.519", "In 10.382 1.956 1.303", "In 6.787 9.659 4.963", "In 11.658 0.868 4.015", "In 8.859 10.088 10.848", "In 1.819 7.410 1.411", "In 1.921 3.040 12.453", "In 2.834 10.476 8.755", "In 3.198 9.203 5.831", "In 10.354 5.370 0.551", "In 3.221 1.545 8.529", "In 8.726 9.341 7.644", "In 0.325 7.839 7.510", "In 4.081 6.169 11.522", "In 11.069 11.689 0.004", "Y 7.354 0.270 12.488", "Y 5.573 6.396 5.494", "Y 9.991 6.505 9.849", "Y 4.083 10.618 2.822", "Y 11.687 7.388 3.589", "Y 0.667 6.444 10.655", "Y 7.678 9.713 1.348", "Y 2.939 2.882 5.506", "Y 0.736 10.089 2.785", "Y 3.207 5.786 7.841", "O 7.186 2.267 11.117", "O 7.375 9.682 9.226", "O 2.318 10.586 4.419", "O 7.281 5.293 6.514", "O 8.863 5.351 11.758", "O 2.797 12.476 9.610", "O 5.888 5.085 10.951", "O 6.498 3.163 8.006", "O 1.788 5.418 2.203", "O 5.035 0.543 7.910", "O 12.244 7.103 5.752", "O 1.647 4.619 5.132", "O 1.944 1.011 6.861", "O 9.670 6.542 4.376", "O 7.625 6.858 9.579", "O 10.236 1.206 7.377", "O 1.717 7.815 12.000", "O 5.170 1.291 0.356", "O 5.264 6.510 8.012", "O 11.421 9.819 3.938", "O 9.930 10.122 1.105", "O 3.400 7.032 5.965", "O 9.059 4.731 2.121", "O 9.304 12.204 11.429", "O 6.998 1.076 5.650", "O 0.873 2.009 4.449", "O 5.838 11.535 4.049", "O 12.068 0.787 11.903", "O 3.564 4.197 12.518", "O 10.127 2.146 9.942", "O 4.787 4.178 5.677", "O 12.479 9.854 7.413", "O 5.433 9.536 1.434", "O 0.702 1.894 9.443", "O 5.466 7.830 11.219", "O 4.735 9.878 9.510", "O 3.167 3.103 2.966", "O 10.860 0.027 1.880", "O 0.487 11.187 0.625", "O 3.800 10.917 6.878", "O 7.365 8.189 6.400", "O 9.883 10.543 9.057", "O 0.854 4.127 11.102", "O 1.286 7.920 3.622", "O 9.826 7.546 7.843", "O 6.179 1.871 3.080", "O 10.871 2.585 3.215", "O 3.783 0.883 4.760", "O 4.309 6.118 3.495", "O 5.964 12.450 10.587", "O 5.889 4.252 1.198", "O 2.149 0.985 12.121", "O 6.745 7.076 3.773", "O 12.119 7.830 9.457", "O 10.251 4.638 6.277", "O 11.217 9.998 11.429", "O 6.757 11.079 6.656", "O 8.261 9.599 3.480", "O 7.204 7.420 1.062", "O 12.332 3.149 7.163", "O 8.362 2.008 0.918", "O 4.391 2.162 10.285", "O 12.004 12.277 9.081", "O 10.240 7.127 1.742", "O 11.966 5.039 3.781", "O 1.221 10.475 10.284", "O 2.301 8.668 7.754", "O 12.319 12.459 5.737", "O 7.901 0.147 8.588", "O 11.532 4.586 9.498", "O 3.932 6.757 0.877", "O 3.617 10.995 12.071", "O 0.941 5.794 7.837", "O 9.127 8.119 11.513", "O 10.671 3.403 12.510", "O 2.794 6.059 9.955", "O 9.437 10.719 6.263", "O 9.440 0.009 4.343", "O 2.784 3.535 7.841", "O 7.160 10.533 12.060", "O 0.662 2.472 1.354", "O 4.814 8.963 4.384", "O 12.540 8.375 1.555", "O 8.869 4.496 9.117", "O 0.518 12.305 3.201", "O 8.007 3.550 4.287", "O 7.787 11.939 1.808", "O 2.549 9.442 1.623", "O 11.488 6.511 11.883", "O 3.111 12.481 2.114"], "greatest_shear_stress_from_being_held_cubic_GPa": 1.4}, "network_in_r²SCAN": {"percent_of_atoms_by_their_number_of_bonds": {"In": {"4": 6, "5": 40, "6": 54}, "Y": {"5": 10, "6": 20, "7": 50, "8": 20}, "O": {"3": 23, "4": 73, "5": 3}}, "bonds'_quartiles_Å": {"In–O": [2.117, 2.161, 2.22], "Y–O": [2.266, 2.332, 2.431]}, "percent_of_linked_polyhedra_that_share": {"a corner": 67, "an edge": 30, "a face": 3}, "radius_of_a_cell's_widest_void_to_the_nuclei_Å": 2.4, "Bragg_strength": 0.24, "percent_of_crystal-like_atoms": 6, "mean_Bader_charges_e": {"In": 1.92, "Y": 2.25, "O": -1.32}}, "edge_states_in_HSE06": {"highest_filled": {"atoms_that_it_is_spread_over": 21, "percent_on": {"In": 7, "Y": 1, "O": 93}}, "lowest_empty": {"atoms_that_it_is_spread_over": 134, "percent_on": {"In": 42, "Y": 3, "O": 56}}}, "warnings_on_these_values": ["permittivities: soft_polar_mode", "DD-PBE0's ε∞: coarse_field_mesh"], "values": {"gap, in eV": {"r²SCAN": 1.58, "TASK": 2.49, "HSE06": 2.48, "HISS": 3.34, "DD-PBE0": 3.16, "DD-RSH-CAM": 3.84}, "valence edge against a reference at the O atoms, in eV": {"r²SCAN": -10.66, "TASK": -11.23, "HSE06": -11.34, "HISS": -12.35, "DD-PBE0": -11.73, "DD-RSH-CAM": -12.45}, "conduction edge against a reference at the O atoms, in eV": {"r²SCAN": -9.09, "TASK": -8.74, "HSE06": -8.85, "HISS": -9.02, "DD-PBE0": -8.57, "DD-RSH-CAM": -8.62}, "electron's effective mass, in m₀": {"r²SCAN": 0.25, "TASK": 0.302, "HSE06": 0.265}, "optical permittivity ε∞": {"r²SCAN": 4.39, "DD-PBE0": 3.99}, "ions' part of the static permittivity": {"r²SCAN": 11.7}, "density, in g/cm³": {"r²SCAN": 6.58}, "mean In–O bond, in Å": {"r²SCAN": 2.177}, "mean Y–O bond, in Å": {"r²SCAN": 2.368}, "mean number of bonds of In": {"r²SCAN": 5.48}, "mean number of bonds of Y": {"r²SCAN": 6.8}, "mean number of bonds of O": {"r²SCAN": 3.8}}, "ageing_in_r²SCAN": {"trials": 330, "distinct_lower_forms_found,_summed_over_their_rounds": 0, "lower_forms_taken": 0, "each_cell's_fall_in_energy_eV": [0.0], "like_trials_afterwards_at_random_sites": 24, "falls_of_over_0.04_eV_in_those": []}, "note_on_the_runs": "A run of the ageing, or of its test, holds up to about 50 relaxations, of which only the longest gives the steps and atoms below. A figure in a warning there is one run's.", "run_times": ["anneals by molecular dynamics, and relaxations with a learned potential, and not DFT, 3 runs (150 atoms): 84 to 1,013 s each on one shared H100.", "r²SCAN relaxation of the atoms and the volume, in our DFT code (150 atoms): 67 s on 16 vCPUs (Intel Xeon).", "rough r²SCAN relaxations that age the cell, in our DFT code, 110 runs (149 to 151 atoms): 173 to 1,463 s each on 8 vCPUs (AMD EPYC, Intel Xeon).", "permittivities by perturbation theory, in r²SCAN and then DD-PBE0, in our DFT code (150 atoms): 79 s on one H100.", "single points in r²SCAN, TASK, HSE06, HISS, DD-PBE0, DD-RSH-CAM, with the search for lower states, in our DFT code (150 atoms): 3,289 s on 32 vCPUs (AMD EPYC).", "effective masses by perturbation theory, in r²SCAN, TASK and HSE06, in our DFT code (150 atoms): 406 s on 32 vCPUs (AMD EPYC).", "r²SCAN relaxations that test the cell's ageing, in our DFT code (151 atoms): 1,252 s on 16 vCPUs (AMD EPYC)."]}